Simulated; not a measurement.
{"formula": "Sr2Ag3Zn", "space_group": "Fmmm", "property": "optical response and colour of a metal", "method": {"name": "r²SCAN", "program": "dft", "known_error": "In our tests on 21 metals, its reflectance near 633 nm missed the measured one by 4 percentage points in the median, but by 19 to 28 in copper, TiN and AuAl₂, and in an earlier test by 38 in VN."}, "notes": ["The spectrum is that of independent particles, without local fields or spin–orbit coupling. The free electrons' damping isn't calculated, but taken as 0.1 eV. The transitions between bands are smeared by 0.1 eV, and their lifetimes, which would smooth peaks and dips, are left out.", "A reflectance is a flat surface's at normal incidence, and the colour is that of its mirror reflection in daylight. They and ε are means over polarisations. The film is free-standing and has that mean ε, and the sunlight is AM1.5G. The sphere is far smaller than the wavelength, and a value for a range is a mean over photon energy. The dip is the lowest clear local minimum from 390 to 750 nm, and its place is only rough.", "r²SCAN puts the filled d bands of Ag too high, so any transitions from them begin too low, in a true metal by some tenths of an eV.", "The lowest plasmon is taken as the first energy at which ε₁ rises through zero with an ε₂ under 2, or under 5 if that zero is sharp. The strongest peak of energy loss can lie far higher."], "values": {"unscreened_plasma_energy_of_free_electrons_eV": 4.9, "least_unscreened_plasma_energy_over_polarisations_eV": 4.25, "polarisation_of_plasmon_and_onset": "along c", "lowest_plasmon_eV": 4.22, "interband_onset_eV": null, "width_of_clear_window_above_plasmon_eV": 0.0, "reflectance_percent": {"450 nm": 67, "550 nm": 67, "633 nm": 63, "650 nm": 63}, "permittivity_at_633_nm": {"ε1": -10, "ε2": 12}, "dip_in_reflectance": {"wavelength_nm": 750, "reflectance_percent": 59}, "interband_ε2": {"0.5 eV": 46, "0.75 eV": 17, "1 eV": 9.8, "1.25 eV": 16, "1.5 eV": 19, "2 eV": 11, "3 eV": 4.4, "5 eV": 3.2}, "plasmonic_quality_−ε1/ε2_at_633_nm": 0.86, "colour_CIELAB": {"L*": 85, "a*": -4, "b*": -1, "C*": 5}, "sunlight_absorbed_by_an_opaque_piece_percent": 31, "daylight_through_a_10_nm_film_percent": 38, "width_of_hyperbolic_range_eV": 0.0, "absorption_of_a_small_sphere_in_water_um2_per_um3": {"400 to 700 nm": 27, "700 to 1350 nm": 8.7}, "mean_interband_ε2_from_800_to_2500_nm": 18}, "structure": {"cell": {"a": 8.366, "b": 9.372, "c": 16.138}, "sites": [["Sr", "8f", 0.25, 0.25, 0.25], ["Sr", "8g", 0.2473, 0, 0], ["Ag", "8i", 0, 0, 0.1708], ["Ag", "16m", 0, 0.2426, 0.4142], ["Zn", "8i", 0, 0, 0.3332]], "relaxed_in": "r²SCAN", "starting_structure": "a calculated one from the Alexandria database"}, "ground_state": {"method": "r²SCAN", "program": "dft", "energy_above_hull_meV_per_atom": 14, "magnetic_order": "none"}, "notes_on_the_results": {"notes": ["The free electrons' plasma energy is 4.90 eV (4.2 along a, 5.1 along b and 5.3 along c). The plasmon is given for light polarised along c, where the crystal conducts best. With the transitions between bands, the lowest plasmon lies at 4.22 eV, where that polarisation's ε₁ rises through zero and ε₂, with the free electrons' part, is 1.5. By axis, the lowest plasmons are: 7.73 eV (a zero at 1.63 eV is too damped) along a, 4.21 eV along b and 4.22 eV along c.", "Up to 8 eV, the mean ε₂ of the transitions between bands has local peaks of 19 at 1.4 eV and 3.3 at 5.5 eV. For light polarised along c, the ε₂ of the transitions between bands is already over 1 at 0.3 eV, the lowest energy that is looked at, so no onset is given. It is over 1 at the plasmon, so no clear window, in which it would stay under 1, opens there.", "At 633 nm, by axis, ε is 1.4 + 9.6i along a, −16 + 13i along b and −15 + 13i along c. Depending on the polarisation, it reflects 39% along a, 76% along b and 74% along c, a contrast of 37 points.", "Between 0.5 and 5 eV, a small sphere of it in water absorbs with its most prominent peak at 3.45 eV, where its cross-section for each volume is 191 μm² per μm³ and ε is −3.1 + 1.3i for the polarisation that absorbs most. The sphere's plasmon needs ε₁ near −3.5 and a small ε₂.", "From 5.42 eV to 6.60 eV, ε₁ is negative for one polarisation and positive for another, and that is the widest of several such stretches. But to count as hyperbolic it has to be larger in size than ε₂ in both, and no such range is 0.05 eV wide. Within that stretch it comes nearest at 6.25 eV, where ε is 0.81 + 3.4i along a, −0.59 + 2.5i along b and −0.45 + 2.4i along c."]}, "run_times": {"this_property": ["r²SCAN single point with independent-particle optics (12 atoms, 192 k-points, 48-point k-mesh for the optics, 198 bands, k·p interpolation between the k-points): 2.3 min on 4 vCPUs (AMD EPYC)."]}}